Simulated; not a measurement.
{"formula": "La2PdAuZn4", "space_group": "Amm2", "property": "electric field gradients and quadrupole couplings", "method": {"name": "r²SCAN", "program": "our DFT code", "known_error": "These runs use's own PAW data, which differ from the ground state's."}, "notes": ["The gradients are for atoms at rest. Vzz is the tensor's principal value of largest size. A coupling is the size of eQVzz/h, for the isotope's tabulated quadrupole moment Q (Stone, IAEA, INDC(NDS)-0833, 2021). A site's number counts its element's sites in the structure's order.", "Spin–orbit coupling is left out, which can move the gradients at and beside Au. In our tests it moved some heavy elements' by next to nothing, and Bi's in Bi₂Se₃ by over half."], "caution": "Some of these results are doubtful; see the notes after them.", "structure": {"cell": {"a": 7.049, "b": 4.561, "c": 10.046}, "sites": [["La", "2a", 0, 0, 0], ["La", "2b", 0.5, 0, 0.1669], ["Pd", "2a", 0, 0, 0.2859], ["Au", "2b", 0.5, 0, 0.8728], ["Zn", "4c", 0.1832, 0, 0.7115], ["Zn", "4c", 0.3095, 0, 0.45]], "relaxed_in": "r²SCAN", "starting_structure": "a calculated one from the Open Quantum Materials Database"}, "values": {"sites": {"La1": {"Vzz_1e21_V_per_m2": 7.94, "asymmetry": 0.34, "isotope": "139La", "quadrupole_coupling_size_MHz": 39.6, "highest_NQR_line_MHz": 8.38}, "La2": {"Vzz_1e21_V_per_m2": 7.71, "asymmetry": 0.3, "isotope": "139La", "quadrupole_coupling_size_MHz": 38.4, "highest_NQR_line_MHz": 8.16}, "Pd": {"Vzz_1e21_V_per_m2": 15.7, "asymmetry": 0.07, "isotope": "105Pd", "quadrupole_coupling_size_MHz": 251, "highest_NQR_line_MHz": 75.3}, "Au": {"Vzz_1e21_V_per_m2": 33.5, "asymmetry": 0.26, "Vzz_axis": "along c (towards a neighbouring La)", "isotope": "197Au", "quadrupole_coupling_size_MHz": 443, "highest_NQR_line_MHz": 224}, "Zn1": {"Vzz_1e21_V_per_m2": 2.64, "asymmetry": 0.98, "isotope": "67Zn", "quadrupole_coupling_size_MHz": 7.79, "highest_NQR_line_MHz": 2.07}, "Zn2": {"Vzz_1e21_V_per_m2": -2.05, "asymmetry": 0.16, "isotope": "67Zn", "quadrupole_coupling_size_MHz": 6.05, "highest_NQR_line_MHz": 1.81}}}, "ground_state": {"method": "r²SCAN", "program": "our DFT code", "energy_above_hull_meV_per_atom": 25, "magnetic_order": "none"}, "notes_on_the_results": {"notes": ["By Löwdin's projections in our DFT code, Au's d orbitals hold 9.64 electrons, and dxy + dx²−y² − (dxz + dyz)/2 − dz² is +0.04, with z along the axis of Vzz. These counts move charge from anions to cations, so they compare only between sites with like neighbours, and to about 0.03 electron. A positive imbalance makes Vzz more positive, but uneven p orbitals, which aren't counted, often outweigh it.", "The gradient at Pd is what is left of large parts that cancel. In our repeats of gradients over 0.3 × 10²¹ V/m² that passed our other checks, our DFT code's and VASP's sizes differed by over a quarter at 3 of 36 sites of Pd.", "The gradient at Au is less sure than the known error says. Those of linear gold(I) were 11 to 38% too small, and those of square-planar gold(III) up to 1.9 mm/s off, most of all where the measured one is near zero.", "At La1, La2, Pd, Zn1 and Zn2, a coarser mesh of k-points may change the gradient by up to a quarter, or by 0.04 × 10²¹ V/m² where it is small.", "Where the asymmetry is near 1, Vzz's sign and axis say little."]}, "run_times": {"this_property": ["Our DFT code, r²SCAN single point with electric field gradients (8 atoms, 2,700 k-points): 2.1 min on 4 vCPUs (Intel Xeon).", "Our DFT code, r²SCAN single point with electric field gradients on a coarser k-mesh as a check (8 atoms, 1,344 k-points): 73 s on 4 vCPUs (Intel Xeon).", "Our DFT code, r²SCAN single point (8 atoms, 576 k-points): 45 s on 4 vCPUs (AMD EPYC).", "Together these used 16 vCPU-minutes."]}}